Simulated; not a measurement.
{"formula": "(H3O)2C2O2N8", "space_group": "C2/m", "property": "band gap under pressure", "method": {"name": "r²SCAN+rVV10, from cells of slightly less and more volume with the shape and atoms relaxed, at 0 K", "program": "dft", "known_error": "In our tests of r²SCAN on nine mostly stiff crystals without moments, the gap's dE/d ln V was on average 1.0 eV from the measured one and its dE/dP 7 meV per GPa, though a soft crystal's error per GPa can be many times that."}, "notes": ["Its molecules, chains or layers are only weakly bound to one another, so the modulus, and any slope per GPa, is rough.", "The remaining notes are on the crystal's structure and ground state.", "In a crystal of molecules, the gap in r²SCAN+rVV10 was typically 35 to 45% narrower than by G₀W₀ in our tests."], "caution": "Some of these results are doubtful; see the notes after them.", "values": {"gap_slope_with_pressure_meV_per_GPa": -52.1, "gap_slope_with_log_volume_eV": 1.25, "least_direct_gap_slope_with_log_volume_eV": 1.25, "hydrostatic_bulk_modulus_GPa": 24.1}, "structure": {"cell": {"a": 7.568, "b": 5.935, "c": 8.542, "beta": 116.79}, "sites": [["C", "4i", 0.0233, 0, 0.0906], ["H", "4i", 0.3785, 0, 0.8088], ["H", "4i", 0.3305, 0, 0.5841], ["H", "4i", 0.4236, 0, 0.2555], ["O", "4i", 0.3036, 0, 0.9349], ["O", "4i", 0.4288, 0, 0.712], ["N", "4i", 0.0197, 0, 0.6731], ["N", "4i", 0.1125, 0, 0.8477], ["N", "4i", 0.1689, 0, 0.3706], ["N", "4i", 0.2014, 0, 0.2299]], "relaxed_in": "r²SCAN+rVV10", "starting_structure": "a measured one from the Crystallography Open Database"}, "ground_state": {"method": "r²SCAN+rVV10", "program": "dft", "energy_above_hull_meV_per_atom": 440, "band_gap_eV": 3.3, "magnetic_order": "none"}, "notes_on_the_results": {"notes": ["With 2% less and more volume (steps of 0.02 in ln V), and the shape and atoms relaxed, the pressure changes by +0.52 and −0.44 GPa, which is a bulk modulus of 24.1 GPa. Each 1% of volume changes a by 0.10%, b by 0.74% and c by 0.16%, and the angles too.", "The r²SCAN+rVV10 gap changes by −25 meV when squeezed and by +25 meV when stretched, so dE/d ln V is 1.25 eV and dE/dP is −52.1 meV per GPa.", "The gap stays direct, so the least direct gap has nearly the same slope.", "Its elastic constants didn't settle whether the structure is mechanically stable, and these results are for it with its symmetry kept.", "The remaining notes are on the crystal's structure and ground state.", "Its volume ends 12% smaller and its cell's b ends 7% shorter than in the measured structure from which it began. The calculation leaves out thermal and zero-point expansion.", "Learned potentials relaxed some other structures of this formula and put them higher, and DFT didn't calculate them, so one may still be lower."]}, "run_times": {"this_property": ["r²SCAN+rVV10 relaxation in a fixed cell, 7 runs (20 atoms, 240 k-points): from 10 s (1 step) to 20 s (2 steps) on 16 vCPUs, summing to 97 s.", "r²SCAN+rVV10 single point with band energies, 3 runs (20 atoms, 63 k-points): from 4 s (bands at 42 k-points) to 5 s (bands at 51 k-points) on 16 vCPUs, summing to 13 s.", "Together these used 29 vCPU-minutes."]}}